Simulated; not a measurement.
{"formula": "Y6Fe9Al5", "space_group": "I4/mcm", "property": "magnetic ground state among collinear orders", "method": {"name": "r²SCAN", "program": "dft", "known_error": "On metals of V to Ni other than oxides and halides in our tests, it told rightly whether a magnet has a net moment or is an antiferromagnet in 82 of 96, made strong magnets' net moments 14% too large on average, and gave moments to 13 of 22 that have no magnetic order. Its competing phases and elements may have used any of our builds. Put on one zero, their energies agreed within 0.13 meV per atom in nine of ten, but about one magnetic run in fifty ended in another state."}, "notes": ["The moments are spins alone, and a site's is that within a sphere whose radius is about 0.4 of its atom's shortest bond.", "A label such as Y1 counts that element's sites, in the structure's order.", "Moments that are too large can reverse the polarisation's sign, as they do in iron.", "r²SCAN puts the magnetic metals Cr, Fe and Co too low in energy beside many of their compounds, so one that has been made can seem unstable, most of all where that element is among its competing phases.", "In our tests r²SCAN made most magnetic metals' net moments too large, a few by over half. A weak moment can be several times too large, and even a large one may not be real."], "caution": "Some of these results are doubtful; see the notes after them.", "structure": {"cell": {"a": 8.05, "c": 23.367}, "sites": [["Y", "8f", 0, 0, 0.1067], ["Y", "16l", 0.1644, 0.6644, 0.192], ["Fe", "4d", 0, 0.5, 0], ["Fe", "16k", 0.071, 0.2085, 0], ["Fe", "16l", 0.1748, 0.6748, 0.0592], ["Al", "4a", 0, 0, 0.25], ["Al", "16l", 0.1213, 0.6213, 0.4022]], "relaxed_in": "r²SCAN", "starting_structure": "a guess, made by putting other elements into another crystal's structure, and relaxing or resizing it with learned potentials"}, "values": {"magnetic_order": "ferromagnetic", "kind_of_order_is_decided_in_this_method": true, "net_moment_μB_per_formula_unit": 18.59, "magnetisation_T": 0.57, "site_moments_μB": {"Y1": -0.3, "Y2": -0.21, "Fe1": 2.31, "Fe2": 2.7, "Fe3": 2.52, "Al1": -0.03, "Al2": -0.07}, "spin_polarisation_at_fermi_level_percent": -39, "list_of_orders": [{"order": "parallel spins", "energy_meV_per_magnetic_atom": 0}, {"order": "parallel spins with another filling of the orbitals", "energy_meV_per_magnetic_atom": 7.3}, {"order": "spins opposed in none of the Fe1–Fe2 pairs at 2.41 Å, none of the Fe1–Fe3 pairs at 2.42 Å, none of the Fe2–Fe3 pairs at 2.48 Å and all of the Fe3–Fe3 pairs at 9.08 Å", "energy_meV_per_magnetic_atom": 8.9}, {"order": "spins opposed in all of the Fe1–Fe2 pairs at 2.41 Å, all of the Fe1–Fe3 pairs at 2.42 Å, none of the Fe2–Fe3 pairs at 2.48 Å and none of the Fe3–Fe3 pairs at 9.08 Å", "energy_meV_per_magnetic_atom": 115}]}, "ground_state": {"method": "r²SCAN", "program": "dft", "energy_above_hull_meV_per_atom": 16}, "notes_on_the_results": {"notes": ["By their coarse meshes of k-points, the list's energies can be several meV off.", "The polarisation is averaged over about 0.1 eV, and is negative since it favours the minority spin.", "The opposed moments on Y are too small to count in the order's name, and over 0.5 μB they would make it ferrimagnetic.", "This is the lowest state found from 25 collinear starts. The list's distances and energies, per Fe, are from rougher runs with fewer k-points, on the structure relaxed from parallel spins. With the two compared states relaxed and with the full k-points, the best other state lies 8.3 meV per Fe higher. The list leaves out further states, from +117 up."]}}